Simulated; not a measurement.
{"formula": "AuIrTe4", "space_group": "P2/m", "property": "Mössbauer parameters", "of": {"nucleus": "197Au"}, "method": {"name": "r²SCAN+rVV10", "program": "dft", "known_error": "Those of linear gold(I) were 11 to 38% too small, and those of square-planar gold(III) up to 1.9 mm/s off, most of all where the measured one is near zero."}, "notes": ["Spin–orbit coupling is left out, which can move the gradients at and beside Au, Ir and Te. In our tests it moved some heavy elements' by next to nothing, and Bi's in Bi₂Se₃ by over half."], "values": {"sites": {"Au": {"isomer_shift_mm_per_s": null, "quadrupole_splitting_mm_per_s": 2.84, "Vzz_1e21_V_per_m2": 26.5, "asymmetry": 0.26, "Vzz_axis": "at 86° to its shortest bond (to Te)"}}}, "structure": {"cell": {"a": 5.297, "b": 4.031, "c": 7.455, "beta": 90.96}, "sites": [["Au", "1a", 0, 0, 0], ["Ir", "1f", 0, 0.5, 0.5], ["Te", "2m", 0.2834, 0, 0.3812], ["Te", "2n", 0.2254, 0.5, 0.821]], "relaxed_in": "r²SCAN+rVV10", "starting_structure": "a calculated one from the Alexandria database"}, "ground_state": {"method": "r²SCAN+rVV10", "program": "dft", "energy_above_hull_meV_per_atom": 0, "magnetic_order": "none"}, "notes_on_the_results": {"notes": ["The parameters are for atoms at rest. Velocities are for the γ ray of 77.3 keV. The splitting has the sign of eQVzz, for the ground level's tabulated quadrupole moment Q of +547 mb (Stone, IAEA, INDC(NDS)-0833, 2021).", "At Au the isomer shift comes out as +2.38 mm/s.", "By Löwdin's projections in the DFT code, Au's d orbitals hold 9.58 electrons, and dxy + dx²−y² − (dxz + dyz)/2 − dz² is −0.23, with z along the axis of Vzz. These counts move charge from anions to cations, so they compare only between sites with like neighbours, and to about 0.03 electron. A positive imbalance makes Vzz more positive, but uneven p orbitals, which aren't counted, often outweigh it.", "The isomer shift is against a source in Pt, from the density at the nucleus by a straight line that is fitted to the measured shifts of 12 sites. It misses those by nearly a fifth of their range, so the shift isn't given as a value.", "The remaining notes are on the crystal's structure and ground state.", "Spin–orbit coupling takes the ground state's density of states at the Fermi level from 0.14 to 0.17 per eV per atom."]}, "run_times": {"this_property": ["r²SCAN+rVV10 single point with electric field gradients (6 atoms, 2,464 k-points): 68 s on 16 vCPUs (Intel Xeon).", "r²SCAN+rVV10 single point with electric field gradients on a coarser k-mesh as a check (6 atoms, 1,120 k-points): 86 s on 4 vCPUs (Intel Xeon).", "r²SCAN+rVV10 single point (6 atoms, 540 k-points): 15 s on 16 vCPUs (AMD EPYC).", "Together these used 28 vCPU-minutes."]}}